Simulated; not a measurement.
{"formula": "CaCo2O2(PO4)2", "space_group": "Fddd", "property": "Bader charges", "method": {"name": "r²SCAN+U (U = 2.3 eV on Co), with Bader's analysis of the density", "program": "our DFT code", "known_error": "In our tests on over 100 crystals, our DFT code's and VASP's mean charges of an element differed by 0.01 e in the median, and by about 0.3 e at most, in perchlorates, where our DFT code's match a calculation with all the electrons."}, "notes": ["Sites are numbered by element in the order of the structure's list, and are given only where an element's atoms differ by 0.05 e or more.", "A Bader charge is not an oxidation state: in a salt it's usually smaller, and in an alloy it also counts how the atoms share the space.", "Our own script averages the atoms' charges, and gives any maximum of the density on a bond between two like atoms of a non-metal or metalloid to those atoms.", "Electrons between the atoms, as in an electride, count as an atom's unless the density has a maximum there.", "The remaining notes are on the crystal's structure and ground state.", "r²SCAN+U can choose the wrong magnetic order, or give one to a crystal that really has none."], "caution": "The crystal's structure or ground state is in some doubt; see the notes after the results.", "values": {"mean_charges_e": {"Ca": 1.69, "Co": 1.75, "P": 3.87, "O": -1.29}, "charges_of_unlike_sites_e": {"O1": -0.68, "O2": -1.48, "O3": -1.41}, "mean_basin_volumes_Å3": {"Ca": 11.9, "Co": 7.3, "P": 2.7, "O": 12.7}}, "structure": {"origin_choice": 2, "cell": {"a": 7.339, "b": 11.085, "c": 15.638}, "sites": [["Ca", "8a", 0.125, 0.125, 0.125], ["Co", "16d", 0.5, 0.5, 0.5], ["P", "16g", 0.125, 0.125, 0.3336], ["O", "16g", 0.125, 0.125, 0.5401], ["O", "32h", 0.0443, 0.3733, 0.2231], ["O", "32h", 0.1205, 0.0119, 0.858]], "relaxed_in": "r²SCAN+U (U = 2.3 eV on Co)", "starting_structure": "a calculated one from the Alexandria database"}, "ground_state": {"method": "r²SCAN+U", "program": "our DFT code", "energy_above_hull_meV_per_atom": 141, "magnetic_order": "ferromagnetic", "kind_of_order_is_decided_in_this_method": false}, "notes_on_the_results": {"notes": ["The remaining notes are on the crystal's structure and ground state.", "The magnetic order is undecided, since the lowest states are too close to rank with confidence.", "The crystal comes out as a metal with its U, which suits insulators: a U favours moments, and an order of charges or orbitals that would open a gap can be missed."]}, "run_times": {"this_property": ["Our DFT code, r²SCAN+U single point with Bader charges (30 atoms, 320 k-points, spin-polarised): 79 s on 16 vCPUs (AMD EPYC)."]}}